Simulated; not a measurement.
{"formula": "Hf2Co2Pt", "space_group": "P4/mbm", "property": "relaxed structure and formation energy", "method": {"name": "r²SCAN", "program": "dft", "known_error": "On magnetic metals in our tests, it missed measured formation enthalpies by 0.08 eV per atom and volumes by 2% on average. Its competing phases and elements may have used any of our builds. Put on one zero, their energies agreed within 0.13 meV per atom in nine of ten, but about one magnetic run in fifty ended in another state."}, "notes": ["A learned potential took the relaxation's first steps, and DFT finished it. No distortion of lower symmetry was looked for, except any that an order of spins or orbitals brings, so the crystal may be unstable against one.", "The values with spin–orbit coupling rest on a further run, with no atom moved and the spins started along c. All the others leave it out.", "The hull is built from a list of measured and predicted phases of these elements, in the same method. Most of those were relaxed by a learned potential and then loosely by DFT, which in a few left the potential's cell as it was.", "In our tests the cohesive energies of 22 transition metals missed by 0.4 eV per atom on average, and a compound carries its elements' errors in proportion.", "The states at the Fermi level are averaged over about 0.1 eV.", "The formation energy is relative to hcp Hf, ferromagnetic fcc Co (lower in r²SCAN than its usual form) and fcc Pt.", "Our list of phases has no other structure of this formula, so none was compared.", "r²SCAN puts the magnetic metals Cr, Fe and Co too low in energy beside many of their compounds, so one that has been made can seem unstable, most of all where that element is among its competing phases. In our tests, the formation energies of CoSb, Co₂P, Zr₂Co, HfCo₂, FeGe, FeSi and Cr₃Si lay about 0.1 to 0.2 eV per atom above measured ones, but those of Pt's alloys with Cr or Fe (CrPt₃, FePt, FePt₃ and Fe₃Pt) lay about as far below.", "r²SCAN can give a metal moments that are too large, or that the real one lacks, and can choose the wrong order."], "caution": "Some of these results are doubtful; see the notes after them.", "structure": {"cell": {"a": 6.854, "c": 3.291}, "sites": [["Hf", "4g", 0.1807, 0.6807, 0], ["Co", "4h", 0.3806, 0.8806, 0.5], ["Pt", "2b", 0, 0, 0.5]], "relaxed_in": "r²SCAN", "before_relaxation": {"source": "a calculated one from the Alexandria database", "space_group": "P4/mbm", "cell": {"a": 6.793, "c": 3.373}, "sites": [["Hf", "4g", 0.1792, 0.6792, 0], ["Co", "4h", 0.3788, 0.8788, 0.5], ["Pt", "2b", 0, 0, 0.5]]}}, "values": {"formation_energy_eV_per_atom": -0.553, "energy_above_hull_meV_per_atom": 114, "cohesive_energy_eV_per_atom": 6.12, "band_gap_eV": 0.0, "states_at_fermi_level_per_eV_per_atom": 0.62, "unenhanced_sommerfeld_coefficient_mJ_per_K2_per_mol_of_atoms": 1.47, "density_g_per_cm3": 14.39, "volume_Å3_per_atom": 15.46, "magnetic_order": "ferromagnetic", "kind_of_order_is_decided_in_this_method": false, "net_moment_μB_per_formula_unit": 1.48, "formation_energy_with_spin_orbit_eV_per_atom": -0.555, "band_gap_with_spin_orbit_eV": 0.0, "states_at_fermi_level_with_spin_orbit_per_eV_per_atom": 0.62, "dimensions_of_bonding": 3, "is_polar": false, "nearest_neighbours_Å": {"Co–Co": 2.31, "Hf–Co": 2.54, "Co–Pt": 2.73}, "neighbours": {"Hf": "6 Co (2 at 2.54 and 4 at 2.67 Å), 4 Pt at 3.01 Å and 2 Hf at 3.29 Å", "Co": "1 Co at 2.31 Å, 6 Hf (2 at 2.54 and 4 at 2.67 Å) and 2 Pt at 2.73 Å", "Pt": "4 Co at 2.73 Å, 8 Hf at 3.01 Å and 2 Pt at 3.29 Å"}, "lowest_mixture_of_other_formulas": [{"formula": "HfPt", "space_group": "Cmcm", "share_of_atoms": 0.4, "formation_energy_eV_per_atom": -1.221, "structure_is_from": "the Materials Project"}, {"formula": "Hf6Co23", "space_group": "Fm-3m", "share_of_atoms": 0.341, "formation_energy_eV_per_atom": -0.211, "structure_is_from": "the Materials Project"}, {"formula": "HfCo", "space_group": "Pm-3m", "share_of_atoms": 0.259, "formation_energy_eV_per_atom": -0.412, "structure_is_from": "the Materials Project"}], "energy_above_that_mixture_meV_per_atom": 114}, "notes_on_the_results": {"notes": ["The magnetic order is undecided, since the lowest states are too close to rank with confidence."]}, "run_times": {"relaxation_and_ground_state": ["The learned potential PET-OMat, first guess at the structure, which DFT may not use (10 atoms): 7 s on 4 vCPUs (Intel Xeon).", "r²SCAN single point, 6 runs (10 atoms): from 16 s (256 k-points, light settings) to 59 s (550 k-points, spin-polarised) on 4 vCPUs (Intel Xeon), summing to 3.3 min.", "r²SCAN single point, 9 runs (spin-polarised): from 10 s (20 atoms, 128 k-points, light settings) to 1.7 min (40 atoms, 64 k-points, light settings) on 16 vCPUs, summing to 4.9 min.", "r²SCAN relaxation, 4 runs (spin-polarised): from 44 s (10 atoms, 550 k-points, 4 steps) to 71 s (10 atoms, 252 k-points, 5 steps) on 16 vCPUs, summing to 3.7 min.", "r²SCAN single point (10 atoms, 256 k-points, spin-polarised, light settings): 4.2 min on 4 vCPUs (Intel Xeon).", "r²SCAN single point with band energies (10 atoms, 550 k-points, bands at 158 k-points, spin-polarised): 17 s on 16 vCPUs (AMD EPYC).", "r²SCAN single point with density of states (10 atoms, 108 k-points, 864-point k-mesh for the density of states, spin-polarised): 10 s on 16 vCPUs (AMD EPYC).", "r²SCAN+SOC single point with density of states (10 atoms, 108 k-points, 864-point k-mesh for the density of states): 1.9 min on 16 vCPUs (Intel Xeon).", "Together these used 3.4 vCPU-hours."]}}